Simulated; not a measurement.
{"formula": "K6NbAs3O", "space_group": "P2_13", "property": "band gap", "method": {"name": "HSE06, without phonons or spin–orbit coupling, but for the values that name the coupling", "program": "dft", "known_error": "In our tests on 150 semiconductors to which it gave 1 to 4 eV, HSE06 missed the measured gap by 0.3 eV on average, and was up to about 1 eV too narrow in ionic ones."}, "notes": ["HSE06's band edges were sought on its k-mesh, at points where the ground state's bands lie at or near their edges, and where its own levels pointed to a narrower gap. So a place that symmetry doesn't fix is usually taken from those bands, and is only rough.", "Coordinates of k are in the reciprocal axes of the conventional cell."], "values": {"band_gap_eV": 1.75, "gap_type": "indirect", "valence_top_at": "near k = (0.25, 0.25, 0)", "conduction_bottom_at": "Γ", "least_direct_gap_eV": 1.8, "least_direct_gap_at": "near k = (0.06, 0.06, 0.06)", "band_gap_with_spin_orbit_eV": 1.73}, "structure": {"cell": {"a": 10.971}, "sites": [["K", "4a", 0.0646, 0.0646, 0.0646], ["K", "4a", 0.3867, 0.3867, 0.3867], ["K", "4a", 0.5977, 0.5977, 0.5977], ["K", "12b", 0.0332, 0.2859, 0.3817], ["Nb", "4a", 0.8221, 0.8221, 0.8221], ["As", "12b", 0.053, 0.2708, 0.8622], ["O", "4a", 0.9182, 0.9182, 0.9182]], "relaxed_in": "r²SCAN+rVV10", "starting_structure": "a measured one from the Crystallography Open Database"}, "ground_state": {"method": "r²SCAN+rVV10", "program": "dft", "energy_above_hull_meV_per_atom": 0, "band_gap_eV": 1.47, "magnetic_order": "none"}, "notes_on_the_results": {"notes": ["At their nearest, the two edges' k-points lie 0.20 Å⁻¹ apart.", "The gap with spin–orbit coupling is HSE06's, less the 0.02 eV that the coupling takes from the gap in r²SCAN on this structure."]}, "run_times": {"this_property": ["HSE06 single point with band energies (44 atoms, 4 k-points, bands at 4 k-points): 56 s on 32 vCPUs (AMD EPYC).", "r²SCAN single point, 2 runs (44 atoms): 16 s (3×3×3 k-mesh) and 19 s (32 k-points) on 16 vCPUs (AMD EPYC).", "r²SCAN single point with band energies, 3 runs (44 atoms, 3×3×3 k-mesh): from 29 s (bands at 9 k-points) to 43 s (bands at 19 k-points) on 16 vCPUs (AMD EPYC), summing to 1.9 min.", "r²SCAN+SOC single point with band energies (44 atoms, 3×3×3 k-mesh, with a search for the band edges over many further k-points): 7.5 min on 16 vCPUs (AMD EPYC).", "Together these used 3.2 vCPU-hours.", "Of these, the runs added for a study of the band edges with spin–orbit coupling (methods run: r²SCAN, r²SCAN+SOC) used 2.7 vCPU-hours.", "A calculation may also rest on runs that weren't added for it."]}}